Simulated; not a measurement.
{"formula": "ScB2", "space_group": "P6/mmm", "property": "the elastic constants, and the bulk, shear and Young's moduli", "method": {"name": "small strains, starting from the crystal as relaxed in AM05", "program": "VASP 6.6.1", "run_in": "AM05", "as_run": ["VASP strained the relaxed crystal, in AM05."], "in_general": "The cell is strained slightly along each independent direction, its atoms are relaxed, and the elastic constants are read from the stresses, in the ground state's own method and magnetic order. The moduli are Hill's means for a dense polycrystal at 0 K. They say how a perfect crystal gives at first, and nothing of when it yields or breaks. Our DFT code, VASP or ABINIT gives the forces and stresses, and our own scripts fit the constants to them. Outside our DFT code they also relax the atoms, and they correct VASP's stress for its cutoff."}, "notes": ["VASP strained the relaxed crystal, in AM05."], "values": {"bulk_modulus_in_GPa": 201, "shear_modulus_in_GPa": 206, "Young's_modulus_in_GPa": 461}, "structure": {"cell": {"a": 3.125, "c": 3.48}, "sites": [["Sc", "1a", 0, 0, 0], ["B", "2d", "1/3", "2/3", 0.5]], "relaxed_in": "AM05", "starting_structure": "a measured one from the Crystallography Open Database"}, "notes_on_the_results": {"notes": ["Elastic constants in GPa (atoms relaxed under strains of about 2%, x along a and y in the plane of a and b): C₁₁ = 519, C₁₂ = 50.3, C₁₃ = 74.1, C₃₃ = 387, C₄₄ = 198.", "A polycrystal, by Hill's mean: bulk modulus 201 GPa, shear modulus 206 GPa, Young's modulus 461 GPa, Poisson's ratio 0.12."]}, "run_times": {"this_calculation": ["The learned potential PET-OMat, finite-difference Hessian to precondition DFT's relaxation, 4 runs (3 atoms): 1 to 9 s each on 4 vCPUs (AMD EPYC), summing to 20 s.", "VASP, AM05 relaxation in a fixed cell for the elastic constants, 4 runs (3 atoms, 12,096 k-points): from 29 s (1 step) to 3.9 min (2 steps) on 16 vCPUs (AMD EPYC), summing to 8.4 min.", "Together these used 2.3 vCPU-hours."]}}